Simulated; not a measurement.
{"formula": "KInPu2Cl8", "space_group": "P2/m", "property": "relaxed structure and formation energy", "method": {"name": "r²SCAN+U (U = 1 eV on Pu)", "program": "dft", "known_error": "On 18 oxides and halides of Np and Pu in our tests, each left out of the fit of its elements' energies, it missed measured formation enthalpies by 0.04 eV per atom on average, but, partly against estimated enthalpies, it put some halides 0.05 to 0.27 too low."}, "notes": ["The values with spin–orbit coupling rest on a further run, with no atom moved and the spins started along c. All the others leave it out.", "The hull is built from a list of measured and predicted phases of these elements, in the same method. Most of those were relaxed by a learned potential and then loosely by DFT, which in a few left the potential's cell as it was.", "The energies of the metals with a U, and of O₂, F₂ and Cl₂, each have a shift that is fitted to measured formation enthalpies.", "The density takes Pu's mass number as 244.", "A label such as Cl1 counts that element's sites, in the structure's order.", "The formation energy is relative to bcc K, tetragonal In, Pu's fitted energy and Cl₂'s fitted energy.", "Our list of phases has no other structure of this formula, so none was compared.", "The moments on plutonium are the spins alone, without the orbital moment, which opposes the spin and is usually as large or larger. The real moments on plutonium, and their order, may be quite different, or they may vanish. With five 5f electrons plutonium's real moment is about 1 μB at most, and with six it is zero, so a larger spin here doesn't mean a larger real moment.", "Plutonium has no stable isotope, so this crystal is radioactive.", "The formation energy isn't corrected for spin–orbit coupling.", "In our tests on NpO₂ and PuO₂, the gap in r²SCAN+U was 0.9 to 1.4 eV too narrow (against the measured gaps in McCleskey et al., J. Appl. Phys. 113, 013515, 2013).", "r²SCAN+U can choose the wrong magnetic order, or give one to a crystal that really has none."], "caution": "Some of these results are doubtful; see the notes after them.", "values": {"formation_energy_eV_per_atom": -2.128, "energy_above_hull_meV_per_atom": 69, "band_gap_eV": 1.84, "gap_is_direct": false, "least_direct_gap_eV": 1.86, "density_g_per_cm3": 3.79, "volume_Å3_per_atom": 33.75, "magnetic_order": "antiferromagnetic", "kind_of_order_is_decided_in_this_method": true, "net_moment_μB_per_formula_unit": 0.0, "band_gap_with_spin_orbit_eV": 1.83, "dimensions_of_bonding": 3, "is_polar": false, "nearest_neighbours_Å": {"Pu–Cl": 2.67, "K–Cl": 3.06, "In–Cl": 3.08}, "neighbours": {"K": "6 Cl (4 at 3.06 and 2 at 3.28 Å) [KCl₆ octahedron, angles 79 to 101°]", "In": "6 Cl (4 at 3.08 and 2 at 3.30 Å) [InCl₆ octahedron, angles 79 to 101°]", "Pu": "6 Cl (2 at 2.67 and 4 at 2.80 Å) [PuCl₆ octahedron, angles 78 to 102°]", "Cl1": "2 Pu at 2.80 Å (102° apart) and 1 K at 3.28 Å", "Cl2": "2 Pu at 2.80 Å (102° apart) and 1 In at 3.30 Å", "Cl3": "1 Pu at 2.67 Å, 1 K at 3.06 Å and 1 In at 3.08 Å"}, "lowest_mixture_of_other_formulas": [{"formula": "PuCl3", "space_group": "P6_3/m", "share_of_atoms": 0.333, "formation_energy_eV_per_atom": -2.461, "structure_is_from": "the Materials Project"}, {"formula": "In2PuCl5", "space_group": "Pnma", "share_of_atoms": 0.333, "formation_energy_eV_per_atom": -1.728, "structure_is_from": "Alexandria"}, {"formula": "K2PuCl5", "space_group": "Pnma", "share_of_atoms": 0.333, "formation_energy_eV_per_atom": -2.403, "structure_is_from": "the Materials Project"}], "energy_above_that_mixture_meV_per_atom": 69}, "structure": {"cell": {"a": 7.15, "b": 8.7, "c": 6.526, "beta": 93.82}, "sites": [["K", "1a", 0, 0, 0], ["In", "1b", 0, 0.5, 0], ["Pu", "2l", 0.5, 0.2497, 0.5], ["Cl", "2m", 0.2929, 0, 0.6335], ["Cl", "2n", 0.2926, 0.5, 0.629], ["Cl", "4o", 0.2784, 0.2483, 0.1543]], "relaxed_in": "r²SCAN+U (U = 1 eV on Pu)", "before_relaxation": {"source": "a calculated one from the Alexandria database", "space_group": "P2/m", "cell": {"a": 6.86, "b": 8.562, "c": 7.167, "beta": 92.53}, "sites": [["K", "1a", 0, 0, 0], ["In", "1b", 0, 0.5, 0], ["Pu", "2l", 0.5, 0.25, 0.5], ["Cl", "2m", 0.2922, 0, 0.6391], ["Cl", "2n", 0.2915, 0.5, 0.6368], ["Cl", "4o", 0.2648, 0.2507, 0.1941]]}}, "notes_on_the_results": {"notes": ["DFT reaches this structure both by itself and after a learned potential has taken the relaxation's first steps. No distortion of lower symmetry was looked for, except any that an order of spins or orbitals brings, so the crystal may be unstable against one.", "The lowest orders that were compared lie within 1 meV per magnetic atom of each other, so in this method the crystal would order only below about 10 K, if at all, unless other pairs of spins couple more strongly.", "Through its 6 Cl, In shares corners with 8 Pu. Through its 6 Cl, Pu shares edges with 2 Pu, and corners with 4 In. That count leaves out K.", "Occupations of the f shells' natural orbitals, out of 1 for each spin, with U = 1 eV on Pu: Pu, majority 1.00, 0.99 × 4, 0.09, 0.06 and minority 0.05, 0.04, 0.03, 0.02, 0.01 × 2, 0.00. These 5f orbitals are found without spin–orbit coupling, which would mix them, so the real states are combinations of them.", "The electrons with a U may settle in several states, and this is the lowest that a search found in this cell.", "The band gap is indirect, from a point near k = (0.29, 0.5, −0.09) to the zone-boundary point k = (0.5, 0, −0.5). The least direct gap lies at a point near k = (0.29, 0.5, −0.09). Here k is in the reciprocal axes of the conventional cell."]}, "run_times": {"relaxation_and_ground_state": ["The learned potential PET-OMat, first guess at the structure, which DFT may not use (12 atoms): 8 s on 4 vCPUs (AMD EPYC).", "r²SCAN+U single point, 11 runs (12 atoms, spin-polarised): from 17 s (16 k-points, light settings) to 46 s (32 k-points, light settings) on 4 vCPUs (AMD EPYC), summing to 5.9 min.", "r²SCAN+U single point, 22 runs (spin-polarised, light settings): from 14 s (24 atoms, 12 k-points) to 81 s (24 atoms, 16 k-points) on 16 vCPUs, summing to 11 min.", "r²SCAN+U search for the lowest filling of the orbitals, 3 runs (12 atoms, 8 k-points, spin-polarised, light settings): 13 to 47 s each on 4 vCPUs (AMD EPYC), summing to 79 s.", "r²SCAN+U relaxation, stopped by an error (12 atoms, 24 k-points, spin-polarised, 30 steps): 3.6 min on 16 vCPUs (AMD EPYC).", "r²SCAN+U relaxation, 8 runs (12 atoms, spin-polarised): from 18 s (24 k-points, 2 steps) to 6.0 min (24 k-points, 24 steps) on 16 vCPUs, summing to 13 min.", "r²SCAN+U single point with band energies, 3 runs (12 atoms, 96 k-points, spin-polarised): from 39 s (bands at 38 k-points) to 85 s (bands at 69 k-points) on 16 vCPUs, summing to 3.2 min.", "r²SCAN+U single point with band energies (12 atoms, 16 k-points, bands at 13 k-points, spin-polarised): 41 s on 4 vCPUs (AMD EPYC).", "r²SCAN+U+SOC single point with band energies (12 atoms, 16 k-points, bands at 13 k-points): 75 s on 16 vCPUs (AMD EPYC).", "Together these used 9.2 vCPU-hours."]}}